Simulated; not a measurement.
{"formula": "La2Pd2In", "space_group": "Immm", "property": "electric field gradients and quadrupole couplings", "method": {"name": "r²SCAN", "program": "our DFT code", "known_error": "In our tests on 74 crystals, 83 quadrupole couplings of various elements lay typically 10% from the measured ones, and within 25% four times in five, though small ones can be far off."}, "notes": ["The gradients are for atoms at rest. Vzz is the tensor's principal value of largest size. A coupling is the size of eQVzz/h, for the isotope's tabulated quadrupole moment Q (Stone, IAEA, INDC(NDS)-0833, 2021).", "Spin–orbit coupling is left out, which can move the gradients at and beside In. In our tests it moved some heavy elements' by next to nothing, and Bi's in Bi₂Se₃ by over half.", "The gradient at Pd is what is left of large parts that cancel. In our repeats of gradients over 0.3 × 10²¹ V/m² that passed our other checks, our DFT code's and VASP's sizes differed by over a quarter at 3 of 36 sites of Pd and 12 of 55 of Pt."], "caution": "Some of these results are doubtful; see the notes after them.", "structure": {"cell": {"a": 4.702, "b": 6.04, "c": 8.651}, "sites": [["La", "4i", 0, 0, 0.295], ["Pd", "4g", 0, 0.2724, 0], ["In", "2b", 0, 0.5, 0.5]], "relaxed_in": "r²SCAN", "starting_structure": "a guess, made by putting other elements into a known structure and scaling its cell"}, "values": {"sites": {"La": {"Vzz_1e21_V_per_m2": 6.29, "asymmetry": 0.77, "isotope": "139La", "quadrupole_coupling_size_MHz": 31.3, "highest_NQR_line_MHz": 6.29}, "Pd": {"Vzz_1e21_V_per_m2": 15.4, "asymmetry": 0.03, "isotope": "105Pd", "quadrupole_coupling_size_MHz": 246, "highest_NQR_line_MHz": 73.7}, "In": {"Vzz_1e21_V_per_m2": 2.27, "asymmetry": 0.32, "Vzz_axis": "along c", "isotope": "115In", "quadrupole_coupling_size_MHz": 42.4, "highest_NQR_line_MHz": 7.0}}}, "ground_state": {"method": "r²SCAN", "program": "our DFT code", "energy_above_hull_meV_per_atom": 46, "magnetic_order": "none"}, "notes_on_the_results": {"notes": ["By Löwdin's projections, In's p orbital along the axis of Vzz holds 0.82 electrons, and the two across it 0.80 each on average. These counts move charge from anions to cations, so they compare only between sites with like neighbours, and to about 0.03 electron. In our tests an imbalance of under 0.2 electron followed the gradient poorly.", "At La and Pd, a coarser mesh of k-points may change the gradient by up to a quarter, or by 0.04 × 10²¹ V/m² where it is small.", "The remaining notes are on the crystal's structure and ground state.", "The crystal lies 46 meV per atom above another structure of this formula, one from the Materials Project in space group P4/mbm."]}, "run_times": {"this_property": ["Our DFT code, r²SCAN single point with electric field gradients (5 atoms, 3,200 k-points): 18 s on 16 vCPUs (Intel Xeon).", "Our DFT code, r²SCAN single point with electric field gradients (5 atoms, 1,600 k-points): 49 s on 4 vCPUs (Intel Xeon).", "Our DFT code, r²SCAN single point (5 atoms, 768 k-points): 33 s on 4 vCPUs (Intel Xeon).", "Together these used 10 vCPU-minutes."]}}